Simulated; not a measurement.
{"material": "monolayer GeSe on Pt₃Sn(111)", "family": "contacts to monolayer semiconductors", "design": {"channel": "GeSe", "contact": "Pt3Sn", "face": null}, "system": "monolayer GeSe on Pt₃Sn(111)", "channel": "GeSe", "contact": "Pt₃Sn", "contact_structure": "L1₂", "contact_face": "(111)", "method": "One unstrained sheet on a slab of the contact, relaxed in r²SCAN+rVV10 by our DFT code, with 0.1 eV of Gaussian smearing, from a structure that the learned potential PET-MAD had chosen and relaxed. The Fermi level and the electrostatic potential are from r²SCAN+rVV10 single points in our DFT code. The work of separation is from r²SCAN+rVV10 single points on the whole and its two parts, in our DFT code. The free sheet's HSE06 band edges, from our DFT code, with corrections for spin–orbit coupling and the k-mesh from r²SCAN+rVV10 in VASP 6.6.1 (our patched build), are placed by the electrostatic potential at the sheet's innermost atoms. The values are the cells' weighted mean.", "check_against_measurements": {"summary": "Against published spectra of 18 monolayers on clean conductors (such as those of Bruix et al.), hole barriers were 0.20 eV off (root mean square, and 0.64 at worst), and the change from one channel to another 0.13 eV off, while three monolayer transistors' electron barriers (Xing et al. and Liu et al.) were 0.16 to 0.63 eV under the calculated ones. The change from one contact to another is much less sure: in those spectra it was 0.23 eV off, no better than predicting no change (0.20), and in devices, mostly of thicker flakes that were calculated as one sheet, it was 0.34 eV off against 0.42, a gain that rests on one laboratory's series, with only 5 of 14 large calculated changes measured at half their size or more. One more measured contact gave no result, as its relaxation didn't settle. A later comparison, with one spectrum each of MoSSe, WSSe, PtTe₂, phosphorene, arsenene and PbI₂ (such as that of Sakano et al.), was worse: their hole barriers were 0.38 eV off (0.73 for phosphorene), and a change of channel 0.41 eV, against 0.73 for predicting none. Beyond those, only the dichalcogenides of Mo and W, PtSe₂, InSe and GaSe were compared. The other properties, the metallic compounds and most of the other contacts weren't.", "properties": {"electron barrier": {"bar": "missed, with an error of 0.23 eV in a change of contact in spectra, against 0.20 for predicting no change, though it met the bar in devices and, over all the spectra, for a change of channel", "least_change_taken_as_resolved": "0.45 eV"}, "hole barrier": {"bar": "missed, with an error of 0.23 eV in a change of contact in spectra, against 0.20 for predicting no change, though it met the bar in devices and, over all the spectra, for a change of channel", "least_change_taken_as_resolved": "0.45 eV"}}, "failed": {"a barrier's change between two contacts, against spectra": "an error in a change of 0.23 eV, against a bar of 0.40 and 0.20 for predicting no change, though it beat that against devices"}}, "limits": "This is an ideal, clean and static contact to an undoped sheet, unlike a metal that is evaporated straight onto one. The free sheet's edges are moved rigidly, which leaves out the contact's screening of the gap and the mixing of their states. Barriers read from transistors can be far lower. Only pure Fe, Co and Ni have spin, and no charge density wave is looked for, though a contact's free top layer can relax into one. The sheet can shift one thin slab's work function by up to about 0.3 eV.", "caution": "Some of these results are doubtful; see the notes after them.", "definitions": "The electron barrier is the sheet's conduction edge less the Fermi level, and the hole barrier the Fermi level less its valence edge. The spacing is between the two facing planes of atoms. Each element of the sheet's lower face counts as a plane of its own, and the spacing is to the mean height of whichever lies lower. The work of separation parts the two without letting either relax.", "free_sheet": {"structure": "puckered", "lattice_A": [3.768, 4.628], "ionisation_energy_eV": 5.114, "electron_affinity_eV": 3.244}, "values": {"electron_barrier_eV": 1.227, "hole_barrier_eV": 0.643, "work_function_of_slab_underside_eV": 5.245, "vacuum_level_change_on_adding_sheet_eV": -0.464, "rigid_work_of_separation_J_per_m2": 1.924, "spacing_between_outer_planes_A": 2.405}, "cells": [{"contact_thickness": "4 planes", "contact_strains": [0.0307, -0.0278], "area_A2": 139.51, "weight": 0.5, "values": {"electron_barrier_eV": 1.226, "hole_barrier_eV": 0.644, "work_function_of_slab_underside_eV": 5.245, "vacuum_level_change_on_adding_sheet_eV": -0.473, "rigid_work_of_separation_J_per_m2": 1.917, "spacing_between_outer_planes_A": 2.4}, "largest_force_eV_per_A": 0.026, "structure_from_learned_potential": {"cell_A": [[3.768, 9.256, 0.0], [-11.305, 9.256, 0.0], [0.0, 0.0, 26.866]], "symbols": ["Ge", "Ge", "Se", "Se", "Ge", "Ge", "Se", "Se", "Ge", "Ge", "Se", "Se", "Ge", "Ge", "Se", "Se", "Ge", "Ge", "Se", "Se", "Ge", "Ge", "Se", "Se", "Ge", "Ge", "Se", "Se", "Ge", "Ge", "Se", "Se", "Pt", "Pt", "Pt", "Pt", "Pt", "Pt", "Pt", "Pt", "Pt", "Pt", "Pt", "Pt", "Pt", "Pt", "Pt", "Sn", "Sn", "Sn", "Sn", "Sn", "Pt", "Pt", "Pt", "Pt", "Pt", "Pt", "Pt", "Pt", "Pt", "Pt", "Pt", "Pt", "Pt", "Pt", "Pt", "Sn", "Sn", "Sn", "Sn", "Sn", "Pt", "Pt", "Pt", "Pt", "Pt", "Pt", "Pt", "Pt", "Pt", "Pt", "Pt", "Pt", "Pt", "Pt", "Pt", "Sn", "Sn", "Sn", "Sn", "Sn", "Pt", "Pt", "Pt", "Pt", "Pt", "Pt", "Pt", "Pt", "Pt", "Pt", "Pt", "Pt", "Pt", "Pt", "Pt", "Sn", "Sn", "Sn", "Sn", "Sn"], "positions_A": [[-12.521, 20.957, 16.548], [-10.606, 23.752, 19.189], [-12.415, 22.074, 18.953], [-10.663, 24.676, 16.747], [-12.669, 26.207, 16.68], [-10.562, 28.251, 19.825], [-12.515, 26.692, 19.495], [-10.583, 28.677, 17.355], [-8.165, 17.726, 16.599], [-6.741, 19.016, 19.866], [-8.649, 17.39, 19.493], [-6.589, 19.618, 17.418], [-8.404, 21.09, 16.66], [-6.8, 23.95, 19.042], [-8.668, 22.179, 18.897], [-6.953, 24.531, 16.57], [-8.72, 26.28, 16.618], [-6.722, 28.308, 19.556], [-8.626, 26.661, 19.268], [-6.644, 28.798, 16.883], [-4.708, 11.859, 16.598], [-3.022, 14.439, 19.43], [-4.956, 12.891, 18.927], [-3.012, 15.074, 17.023], [-4.747, 16.907, 16.701], [-2.991, 19.162, 19.459], [-4.806, 17.429, 19.303], [-2.982, 19.786, 16.754], [-4.169, 22.237, 16.258], [-3.022, 23.916, 19.327], [-4.88, 22.318, 18.854], [-3.046, 24.76, 16.834], [-1.475, 11.246, 14.174], [-0.535, 5.552, 14.149], [-0.046, -0.088, 14.222], [-6.687, 12.998, 14.125], [-5.79, 7.579, 14.256], [-1.238, 8.317, 14.208], [-0.553, 2.717, 14.275], [-7.267, 15.665, 14.18], [-6.577, 10.216, 14.206], [-5.682, 4.769, 14.13], [1.077, 10.071, 14.189], [1.954, 4.247, 14.341], [-8.557, 8.156, 14.288], [-4.096, 12.062, 14.258], [-3.256, 6.334, 14.19], [-3.74, 9.343, 14.048], [-3.051, 3.689, 14.012], [1.481, 7.38, 14.015], [-9.232, 10.853, 14.076], [-4.528, 14.772, 14.021], [-2.01, 2.468, 11.802], [2.512, 6.17, 11.802], [-8.039, 9.873, 11.802], [-3.517, 13.575, 11.802], [-2.763, 8.022, 11.802], [2.135, 8.947, 11.802], [-8.416, 12.65, 11.802], [-7.662, 7.096, 11.802], [-3.14, 10.798, 11.802], [-2.387, 5.245, 11.802], [-10.677, 10.798, 11.802], [-6.155, 14.501, 11.802], [-5.401, 8.947, 11.802], [-0.879, 12.65, 11.802], [-0.126, 7.096, 11.802], [-0.502, 9.873, 11.877], [0.251, 4.319, 11.877], [-6.532, 17.277, 11.877], [-5.778, 11.724, 11.877], [-5.024, 6.17, 11.877], [-10.049, 12.341, 9.515], [-5.527, 16.043, 9.515], [-4.773, 10.49, 9.515], [-4.02, 4.936, 9.515], [0.502, 8.639, 9.515], [-9.672, 9.564, 9.515], [-5.15, 13.266, 9.515], [-4.396, 7.713, 9.515], [0.126, 11.415, 9.515], [0.879, 5.862, 9.515], [-7.411, 11.415, 9.515], [-6.657, 5.862, 9.515], [-2.135, 9.564, 9.515], [-1.382, 4.011, 9.515], [-8.165, 16.969, 9.515], [-1.005, 1.234, 9.46], [-7.788, 14.192, 9.46], [-7.034, 8.639, 9.46], [-2.512, 12.341, 9.46], [-1.758, 6.788, 9.46], [-6.783, 12.958, 7.243], [-6.029, 7.405, 7.243], [-1.507, 11.107, 7.243], [-0.754, 5.553, 7.243], [0.0, 0.0, 7.243], [-6.406, 10.181, 7.243], [-5.652, 4.628, 7.243], [-1.13, 8.33, 7.243], [-0.377, 2.777, 7.243], [-7.16, 15.735, 7.243], [-4.145, 12.032, 7.243], [-3.392, 6.479, 7.243], [1.13, 10.181, 7.243], [-9.421, 13.884, 7.243], [-8.667, 8.33, 7.243], [-9.044, 11.107, 7.0], [-4.522, 14.809, 7.0], [-3.768, 9.256, 7.0], [-3.015, 3.702, 7.0], [1.507, 7.405, 7.0]]}, "structure_after_dft": {"cell_A": [[3.768, 9.256, 0.0], [-11.305, 9.256, 0.0], [0.0, 0.0, 26.866]], "symbols": ["Ge", "Ge", "Se", "Se", "Ge", "Ge", "Se", "Se", "Ge", "Ge", "Se", "Se", "Ge", "Ge", "Se", "Se", "Ge", "Ge", "Se", "Se", "Ge", "Ge", "Se", "Se", "Ge", "Ge", "Se", "Se", "Ge", "Ge", "Se", "Se", "Pt", "Pt", "Pt", "Pt", "Pt", "Pt", "Pt", "Pt", "Pt", "Pt", "Pt", "Pt", "Pt", "Pt", "Pt", "Sn", "Sn", "Sn", "Sn", "Sn", "Pt", "Pt", "Pt", "Pt", "Pt", "Pt", "Pt", "Pt", "Pt", "Pt", "Pt", "Pt", "Pt", "Pt", "Pt", "Sn", "Sn", "Sn", "Sn", "Sn", "Pt", "Pt", "Pt", "Pt", "Pt", "Pt", "Pt", "Pt", "Pt", "Pt", "Pt", "Pt", "Pt", "Pt", "Pt", "Sn", "Sn", "Sn", "Sn", "Sn", "Pt", "Pt", "Pt", "Pt", "Pt", "Pt", "Pt", "Pt", "Pt", "Pt", "Pt", "Pt", "Pt", "Pt", "Pt", "Sn", "Sn", "Sn", "Sn", "Sn"], "positions_A": [[-12.626, 21.087, 16.5], [-10.691, 23.837, 19.122], [-12.468, 22.135, 18.994], [-10.678, 24.789, 16.701], [-12.746, 26.237, 16.564], [-10.572, 28.35, 19.934], [-12.48, 26.662, 19.806], [-10.574, 28.656, 17.385], [-8.222, 17.758, 16.581], [-6.812, 18.999, 19.953], [-8.722, 17.343, 19.724], [-6.622, 19.545, 17.454], [-8.411, 21.062, 16.657], [-6.852, 23.986, 18.908], [-8.726, 22.219, 18.824], [-7.011, 24.634, 16.47], [-8.747, 26.49, 16.609], [-6.777, 28.245, 19.694], [-8.654, 26.702, 19.773], [-6.718, 28.864, 16.764], [-4.696, 11.851, 16.609], [-3.08, 14.53, 19.485], [-5.02, 12.966, 18.929], [-3.11, 15.206, 17.078], [-4.812, 17.094, 16.711], [-2.975, 19.009, 19.525], [-4.876, 17.385, 19.583], [-2.99, 19.783, 16.714], [-4.089, 22.311, 16.228], [-3.08, 23.959, 19.289], [-4.948, 22.349, 18.736], [-3.066, 24.854, 16.842], [-1.466, 11.174, 14.129], [-0.559, 5.538, 14.138], [-0.038, -0.084, 14.22], [-6.655, 12.99, 14.076], [-5.856, 7.502, 14.173], [-1.256, 8.292, 14.171], [-0.551, 2.696, 14.273], [-7.226, 15.682, 14.156], [-6.593, 10.187, 14.201], [-5.627, 4.681, 14.133], [1.099, 10.078, 14.225], [2.007, 4.295, 14.317], [-8.604, 8.176, 14.235], [-4.052, 12.07, 14.255], [-3.26, 6.369, 14.164], [-3.769, 9.333, 14.067], [-3.031, 3.704, 14.02], [1.49, 7.379, 14.018], [-9.235, 10.884, 14.1], [-4.464, 14.791, 14.073], [-2.01, 2.468, 11.804], [2.512, 6.17, 11.804], [-8.039, 9.873, 11.804], [-3.517, 13.575, 11.804], [-2.763, 8.022, 11.804], [2.135, 8.947, 11.804], [-8.416, 12.65, 11.804], [-7.662, 7.096, 11.804], [-3.14, 10.798, 11.804], [-2.387, 5.245, 11.804], [-10.677, 10.798, 11.804], [-6.155, 14.501, 11.804], [-5.401, 8.947, 11.804], [-0.879, 12.65, 11.804], [-0.126, 7.096, 11.804], [-0.502, 9.873, 11.841], [0.251, 4.319, 11.841], [-6.532, 17.277, 11.841], [-5.778, 11.724, 11.841], [-5.024, 6.17, 11.841], [-10.049, 12.341, 9.525], [-5.527, 16.043, 9.525], [-4.773, 10.49, 9.525], [-4.02, 4.936, 9.525], [0.502, 8.639, 9.525], [-9.672, 9.564, 9.525], [-5.15, 13.266, 9.525], [-4.396, 7.713, 9.525], [0.126, 11.415, 9.525], [0.879, 5.862, 9.525], [-7.411, 11.415, 9.525], [-6.657, 5.862, 9.525], [-2.135, 9.564, 9.525], [-1.382, 4.011, 9.525], [-8.165, 16.969, 9.525], [-1.005, 1.234, 9.426], [-7.788, 14.192, 9.426], [-7.034, 8.639, 9.426], [-2.512, 12.341, 9.426], [-1.758, 6.788, 9.426], [-6.783, 12.958, 7.232], [-6.029, 7.405, 7.232], [-1.507, 11.107, 7.232], [-0.754, 5.553, 7.232], [0.0, 0.0, 7.232], [-6.406, 10.181, 7.232], [-5.652, 4.628, 7.232], [-1.13, 8.33, 7.232], [-0.377, 2.777, 7.232], [-7.16, 15.735, 7.232], [-4.145, 12.032, 7.232], [-3.392, 6.479, 7.232], [1.13, 10.181, 7.232], [-9.421, 13.884, 7.232], [-8.667, 8.33, 7.232], [-9.044, 11.107, 7.017], [-4.522, 14.809, 7.017], [-3.768, 9.256, 7.017], [-3.015, 3.702, 7.017], [1.507, 7.405, 7.017]]}}, {"contact_thickness": "5 planes", "contact_strains": [0.0307, -0.0278], "area_A2": 139.51, "weight": 0.5, "values": {"electron_barrier_eV": 1.228, "hole_barrier_eV": 0.642, "work_function_of_slab_underside_eV": 5.245, "vacuum_level_change_on_adding_sheet_eV": -0.455, "rigid_work_of_separation_J_per_m2": 1.931, "spacing_between_outer_planes_A": 2.409}, "largest_force_eV_per_A": 0.032, "structure_from_learned_potential": {"cell_A": [[3.768, 9.256, 0.0], [-11.305, 9.256, 0.0], [0.0, 0.0, 29.203]], "symbols": ["Ge", "Ge", "Se", "Se", "Ge", "Ge", "Se", "Se", "Ge", "Ge", "Se", "Se", "Ge", "Ge", "Se", "Se", "Ge", "Ge", "Se", "Se", "Ge", "Ge", "Se", "Se", "Ge", "Ge", "Se", "Se", "Ge", "Ge", "Se", "Se", "Pt", "Pt", "Pt", "Pt", "Pt", "Pt", "Pt", "Pt", "Pt", "Pt", "Pt", "Pt", "Pt", "Pt", "Pt", "Sn", "Sn", "Sn", "Sn", "Sn", "Pt", "Pt", "Pt", "Pt", "Pt", "Pt", "Pt", "Pt", "Pt", "Pt", "Pt", "Pt", "Pt", "Pt", "Pt", "Sn", "Sn", "Sn", "Sn", "Sn", "Pt", "Pt", "Pt", "Pt", "Pt", "Pt", "Pt", "Pt", "Pt", "Pt", "Pt", "Pt", "Pt", "Pt", "Pt", "Sn", "Sn", "Sn", "Sn", "Sn", "Pt", "Pt", "Pt", "Pt", "Pt", "Pt", "Pt", "Pt", "Pt", "Pt", "Pt", "Pt", "Pt", "Pt", "Pt", "Sn", "Sn", "Sn", "Sn", "Sn", "Pt", "Pt", "Pt", "Pt", "Pt", "Pt", "Pt", "Pt", "Pt", "Pt", "Pt", "Pt", "Pt", "Pt", "Pt", "Sn", "Sn", "Sn", "Sn", "Sn"], "positions_A": [[-12.515, 20.945, 18.884], [-10.602, 23.747, 21.52], [-12.41, 22.067, 21.286], [-10.658, 24.669, 19.081], [-12.664, 26.201, 19.014], [-10.557, 28.245, 22.16], [-12.51, 26.686, 21.838], [-10.578, 28.667, 19.689], [-8.16, 17.718, 18.931], [-6.738, 19.007, 22.203], [-8.644, 17.379, 21.83], [-6.586, 19.611, 19.755], [-8.404, 21.082, 18.996], [-6.793, 23.946, 21.373], [-8.664, 22.174, 21.233], [-6.95, 24.518, 18.898], [-8.714, 26.272, 18.952], [-6.718, 28.295, 21.891], [-8.624, 26.65, 21.604], [-6.641, 28.784, 19.219], [-4.701, 11.852, 18.934], [-3.017, 14.433, 21.764], [-4.951, 12.884, 21.263], [-3.008, 15.068, 19.358], [-4.743, 16.899, 19.038], [-2.987, 19.153, 21.795], [-4.803, 17.421, 21.638], [-2.976, 19.78, 19.088], [-4.163, 22.229, 18.593], [-3.02, 23.908, 21.662], [-4.876, 22.311, 21.191], [-3.042, 24.752, 19.169], [-1.471, 11.245, 16.511], [-0.531, 5.54, 16.476], [-0.045, -0.097, 16.554], [-6.684, 12.99, 16.455], [-5.783, 7.578, 16.594], [-1.234, 8.313, 16.543], [-0.554, 2.709, 16.611], [-7.267, 15.659, 16.514], [-6.577, 10.212, 16.542], [-5.674, 4.774, 16.457], [1.075, 10.063, 16.523], [1.954, 4.231, 16.68], [-8.553, 8.148, 16.627], [-4.095, 12.058, 16.593], [-3.252, 6.332, 16.526], [-3.736, 9.341, 16.386], [-3.049, 3.688, 16.35], [1.481, 7.374, 16.354], [-9.234, 10.84, 16.419], [-4.526, 14.766, 16.36], [-2.01, 2.468, 14.137], [2.512, 6.17, 14.137], [-8.039, 9.873, 14.137], [-3.517, 13.575, 14.137], [-2.763, 8.022, 14.137], [2.135, 8.947, 14.137], [-8.416, 12.65, 14.137], [-7.662, 7.096, 14.137], [-3.14, 10.798, 14.137], [-2.387, 5.245, 14.137], [-10.677, 10.798, 14.137], [-6.155, 14.501, 14.137], [-5.401, 8.947, 14.137], [-0.879, 12.65, 14.137], [-0.126, 7.096, 14.137], [-0.502, 9.873, 14.191], [0.251, 4.319, 14.191], [-6.532, 17.277, 14.191], [-5.778, 11.724, 14.191], [-5.024, 6.17, 14.191], [-10.049, 12.341, 11.829], [-5.527, 16.043, 11.829], [-4.773, 10.49, 11.829], [-4.02, 4.936, 11.829], [0.502, 8.639, 11.829], [-9.672, 9.564, 11.829], [-5.15, 13.266, 11.829], [-4.396, 7.713, 11.829], [0.126, 11.415, 11.829], [0.879, 5.862, 11.829], [-7.411, 11.415, 11.829], [-6.657, 5.862, 11.829], [-2.135, 9.564, 11.829], [-1.382, 4.011, 11.829], [-8.165, 16.969, 11.829], [-1.005, 1.234, 11.816], [-7.788, 14.192, 11.816], [-7.034, 8.639, 11.816], [-2.512, 12.341, 11.816], [-1.758, 6.788, 11.816], [-6.783, 12.958, 9.528], [-6.029, 7.405, 9.528], [-1.507, 11.107, 9.528], [-0.754, 5.553, 9.528], [0.0, 0.0, 9.528], [-6.406, 10.181, 9.528], [-5.652, 4.628, 9.528], [-1.13, 8.33, 9.528], [-0.377, 2.777, 9.528], [-7.16, 15.735, 9.528], [-4.145, 12.032, 9.528], [-3.392, 6.479, 9.528], [1.13, 10.181, 9.528], [-9.421, 13.884, 9.528], [-8.667, 8.33, 9.528], [-9.044, 11.107, 9.504], [-4.522, 14.809, 9.504], [-3.768, 9.256, 9.504], [-3.015, 3.702, 9.504], [1.507, 7.405, 9.504], [-3.517, 13.575, 7.263], [-2.763, 8.022, 7.263], [-2.01, 2.468, 7.263], [2.512, 6.17, 7.263], [-8.039, 9.873, 7.263], [-3.14, 10.798, 7.263], [-2.387, 5.245, 7.263], [2.135, 8.947, 7.263], [-8.416, 12.65, 7.263], [-7.662, 7.096, 7.263], [-0.879, 12.65, 7.263], [-0.126, 7.096, 7.263], [0.628, 1.543, 7.263], [-6.155, 14.501, 7.263], [-5.401, 8.947, 7.263], [-5.778, 11.724, 7.0], [-5.024, 6.17, 7.0], [-0.502, 9.873, 7.0], [0.251, 4.319, 7.0], [-6.532, 17.277, 7.0]]}, "structure_after_dft": {"cell_A": [[3.768, 9.256, 0.0], [-11.305, 9.256, 0.0], [0.0, 0.0, 29.203]], "symbols": ["Ge", "Ge", "Se", "Se", "Ge", "Ge", "Se", "Se", "Ge", "Ge", "Se", "Se", "Ge", "Ge", "Se", "Se", "Ge", "Ge", "Se", "Se", "Ge", "Ge", "Se", "Se", "Ge", "Ge", "Se", "Se", "Ge", "Ge", "Se", "Se", "Pt", "Pt", "Pt", "Pt", "Pt", "Pt", "Pt", "Pt", "Pt", "Pt", "Pt", "Pt", "Pt", "Pt", "Pt", "Sn", "Sn", "Sn", "Sn", "Sn", "Pt", "Pt", "Pt", "Pt", "Pt", "Pt", "Pt", "Pt", "Pt", "Pt", "Pt", "Pt", "Pt", "Pt", "Pt", "Sn", "Sn", "Sn", "Sn", "Sn", "Pt", "Pt", "Pt", "Pt", "Pt", "Pt", "Pt", "Pt", "Pt", "Pt", "Pt", "Pt", "Pt", "Pt", "Pt", "Sn", "Sn", "Sn", "Sn", "Sn", "Pt", "Pt", "Pt", "Pt", "Pt", "Pt", "Pt", "Pt", "Pt", "Pt", "Pt", "Pt", "Pt", "Pt", "Pt", "Sn", "Sn", "Sn", "Sn", "Sn", "Pt", "Pt", "Pt", "Pt", "Pt", "Pt", "Pt", "Pt", "Pt", "Pt", "Pt", "Pt", "Pt", "Pt", "Pt", "Sn", "Sn", "Sn", "Sn", "Sn"], "positions_A": [[-12.555, 20.922, 18.892], [-10.643, 23.778, 21.422], [-12.428, 22.066, 21.264], [-10.665, 24.768, 19.024], [-12.746, 26.225, 18.92], [-10.549, 28.279, 22.293], [-12.452, 26.594, 22.192], [-10.562, 28.578, 19.733], [-8.151, 17.672, 18.897], [-6.777, 18.928, 22.309], [-8.689, 17.268, 22.086], [-6.579, 19.473, 19.798], [-8.373, 20.994, 18.991], [-6.804, 23.954, 21.217], [-8.684, 22.173, 21.152], [-6.975, 24.568, 18.757], [-8.72, 26.438, 18.916], [-6.748, 28.158, 22.034], [-8.632, 26.627, 22.139], [-6.661, 28.75, 19.103], [-4.658, 11.82, 18.945], [-3.04, 14.477, 21.778], [-4.977, 12.914, 21.268], [-3.068, 15.143, 19.372], [-4.761, 17.076, 19.03], [-2.963, 18.921, 21.906], [-4.843, 17.3, 22.028], [-2.96, 19.77, 19.035], [-4.037, 22.326, 18.575], [-3.028, 23.93, 21.69], [-4.913, 22.322, 21.062], [-2.992, 24.789, 19.265], [-1.442, 11.222, 16.49], [-0.564, 5.529, 16.445], [-0.011, -0.065, 16.557], [-6.646, 13.003, 16.4], [-5.834, 7.536, 16.524], [-1.266, 8.296, 16.488], [-0.57, 2.689, 16.6], [-7.223, 15.72, 16.454], [-6.592, 10.198, 16.527], [-5.655, 4.734, 16.424], [1.107, 10.035, 16.542], [2.023, 4.3, 16.674], [-8.588, 8.169, 16.563], [-4.041, 12.059, 16.582], [-3.258, 6.357, 16.487], [-3.764, 9.338, 16.407], [-3.043, 3.698, 16.364], [1.494, 7.364, 16.354], [-9.224, 10.895, 16.441], [-4.49, 14.787, 16.415], [-2.01, 2.468, 14.127], [2.512, 6.17, 14.127], [-8.039, 9.873, 14.127], [-3.517, 13.575, 14.127], [-2.763, 8.022, 14.127], [2.135, 8.947, 14.127], [-8.416, 12.65, 14.127], [-7.662, 7.096, 14.127], [-3.14, 10.798, 14.127], [-2.387, 5.245, 14.127], [-10.677, 10.798, 14.127], [-6.155, 14.501, 14.127], [-5.401, 8.947, 14.127], [-0.879, 12.65, 14.127], [-0.126, 7.096, 14.127], [-0.502, 9.873, 14.173], [0.251, 4.319, 14.173], [-6.532, 17.277, 14.173], [-5.778, 11.724, 14.173], [-5.024, 6.17, 14.173], [-10.049, 12.341, 11.836], [-5.527, 16.043, 11.836], [-4.773, 10.49, 11.836], [-4.02, 4.936, 11.836], [0.502, 8.639, 11.836], [-9.672, 9.564, 11.836], [-5.15, 13.266, 11.836], [-4.396, 7.713, 11.836], [0.126, 11.415, 11.836], [0.879, 5.862, 11.836], [-7.411, 11.415, 11.836], [-6.657, 5.862, 11.836], [-2.135, 9.564, 11.836], [-1.382, 4.011, 11.836], [-8.165, 16.969, 11.836], [-1.005, 1.234, 11.791], [-7.788, 14.192, 11.791], [-7.034, 8.639, 11.791], [-2.512, 12.341, 11.791], [-1.758, 6.788, 11.791], [-6.783, 12.958, 9.539], [-6.029, 7.405, 9.539], [-1.507, 11.107, 9.539], [-0.754, 5.553, 9.539], [0.0, 0.0, 9.539], [-6.406, 10.181, 9.539], [-5.652, 4.628, 9.539], [-1.13, 8.33, 9.539], [-0.377, 2.777, 9.539], [-7.16, 15.735, 9.539], [-4.145, 12.032, 9.539], [-3.392, 6.479, 9.539], [1.13, 10.181, 9.539], [-9.421, 13.884, 9.539], [-8.667, 8.33, 9.539], [-9.044, 11.107, 9.461], [-4.522, 14.809, 9.461], [-3.768, 9.256, 9.461], [-3.015, 3.702, 9.461], [1.507, 7.405, 9.461], [-3.517, 13.575, 7.254], [-2.763, 8.022, 7.254], [-2.01, 2.468, 7.254], [2.512, 6.17, 7.254], [-8.039, 9.873, 7.254], [-3.14, 10.798, 7.254], [-2.387, 5.245, 7.254], [2.135, 8.947, 7.254], [-8.416, 12.65, 7.254], [-7.662, 7.096, 7.254], [-0.879, 12.65, 7.254], [-0.126, 7.096, 7.254], [0.628, 1.543, 7.254], [-6.155, 14.501, 7.254], [-5.401, 8.947, 7.254], [-5.778, 11.724, 7.007], [-5.024, 6.17, 7.007], [-0.502, 9.873, 7.007], [0.251, 4.319, 7.007], [-6.532, 17.277, 7.007]]}}], "notes_on_the_results": {"notes": ["in the first cell, the atoms of the sheet's two lowest planes lie from 2.07 to 3.30 Å over the contact's top plane, and the barriers are means over places that differ by up to 0.44 eV", "in the second cell, the atoms of the sheet's two lowest planes lie from 2.09 to 3.31 Å over the contact's top plane, and the barriers are means over places that differ by up to 0.40 eV", "a bond in the sheet has changed by over 10%, so the barriers only say where the free sheet's edges would lie"]}, "run_times": ["starting structure from the learned potential PET-MAD, 2 runs (112 to 132 atoms): 124 to 145 s each on 16 vCPUs (AMD EPYC).", "r²SCAN+rVV10 relaxation in our DFT code, 2 runs (112 to 132 atoms): 1,257 to 2,427 s each on 60 vCPUs (AMD EPYC, Intel Xeon).", "r²SCAN+rVV10 single point in our DFT code, 2 runs (112 to 132 atoms): 319 to 347 s each on 60 vCPUs (AMD EPYC, Intel Xeon).", "r²SCAN+rVV10 single points on the whole and its two parts in our DFT code, 2 runs (112 to 132 atoms): 330 to 496 s each on 60 vCPUs (AMD EPYC, Intel Xeon)."]}